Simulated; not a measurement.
{"formula": "RbUSe2F", "space_group": "P2_1/m", "property": "refractive index and optical absorption", "method": {"name": "r²SCAN+rVV10 by independent particles, moved to HSE06's gap, without excitons, local fields, phonons or spin–orbit coupling", "program": "dft", "known_error": "We have no test on magnets, and in our tests on 54 other crystals with direct gaps over 1.2 eV, it missed the refractive index measured below the gap by 3% on average."}, "notes": ["Spin–orbit coupling, which is left out, splits a partly filled f shell, and may change the gap and this spectrum markedly.", "The onsets share the error of HSE06's gap. We have no test on such magnets, and in our tests on four magnetic dioxides of actinides HSE06 missed the measured gap by 0.3 eV on average.", "The remaining notes are on the crystal's structure and ground state.", "A partly filled 5f shell has several states in r²SCAN, and a calculation can end in one that is up to 0.1 eV per atom above the lowest, with another gap and another ranking of the magnetic orders.", "The ground state's moments on uranium are the spins alone, without the orbital moments that spin–orbit coupling brings. The real moments on uranium, and their order, may be quite different, or they may vanish.", "r²SCAN puts the filled 5f levels of uranium too high and the empty ones too low, so the real gap may be much wider than r²SCAN's.", "With spin–orbit coupling a gap in r²SCAN+rVV10 is usually too narrow, so it needn't be nearer the real one than the gap without.", "r²SCAN+rVV10 can choose the wrong magnetic order, or give one to a crystal that really has none."], "caution": "Some of these results are doubtful; see the notes after them.", "structure": {"cell": {"a": 7.76, "b": 4.251, "c": 9.263, "beta": 106.3}, "sites": [["Rb", "2e", 0.2029, 0.25, 0.3136], ["U", "2e", 0.3142, 0.25, 0.8244], ["Se", "2e", 0.675, 0.25, 0.3702], ["Se", "2e", 0.6959, 0.25, 0.9632], ["F", "2e", 0.0316, 0.25, 0.7573]], "relaxed_in": "r²SCAN+rVV10", "starting_structure": "a calculated one from the Alexandria database"}, "values": {"refractive_index_at_long_wavelengths": 2.1, "electronic_permittivity": 4.42, "refractive_index_at_589_nm": 2.23, "refractive_index_at_589_nm_by_polarisation": {"at 11° from a": 1.96, "at 27° from c": 2.19, "along b": 2.52}, "birefringence_at_long_wavelengths": 0.396, "birefringence_at_589_nm": 0.559, "abbe_number": null, "onset_of_direct_absorption_at_1_per_μm_eV": 2.56, "onset_above_band_gap_eV": 0.09, "onset_of_direct_absorption_at_10_per_μm_eV": 2.88, "direct_absorption_at_589_nm_per_μm": 0, "efficiency_of_an_ideal_solar_cell_0.5_μm_thick_by_direct_absorption_percent": 10.3}, "ground_state": {"method": "r²SCAN+rVV10", "program": "dft", "energy_above_hull_meV_per_atom": 0, "magnetic_order": "antiferromagnetic"}, "notes_on_the_results": {"notes": ["Every transition is moved up by 1.71 eV, which makes the least direct gap 2.56 eV, as in HSE06. The band gap in HSE06 is 2.47 eV, and without phonons nothing is absorbed between the two.", "The transition across r²SCAN+rVV10's least direct gap, at Γ, is weak: its Kane energy 2|p|²/m is 0.04 eV, as a mean over polarisations. The first transition at that point whose mean Kane energy is 1 eV or more lies 2.80 eV higher.", "Some polarisation reaches 1 per μm at 2.56 eV, and at 3.54 eV all of them do, a spread of 0.98 eV. The first polarisation lies along b and the last at 36° from a, 90° apart. In between, the strongest absorption falls back to 0.40 per μm, at 3.14 eV.", "Up to 10 eV, the mean ε₂, smoothed by 0.1 eV, has 7 peaks, of which the lowest in energy and the most prominent are 0.88 at 2.9 eV, 2.2 at 3.4 eV, 4.7 at 5.2 eV and 4.5 at 8.0 eV.", "The mean index rises by 0.3038 from 656 to 486 nm, for an Abbe number of 4.1, which doesn't count, since the crystal absorbs at or near those wavelengths.", "Sunlight (AM1.5G) offers 6.6 mA/cm² above the band gap of 2.47 eV, of which a film 500 nm thick on a mirror, with no reflection at its front, absorbs 5.1 by direct transitions. With only the radiative loss of a perfect absorber with that gap, a film's efficiency would be 10.3%. That is as uncertain as the absorption near the edge.", "The shift exceeds the gap that it corrects, so the strength of the absorption near the edge is uncertain. Where that absorption is strong, the index is uncertain too, even at long wavelengths. In a magnet one shift for all transitions is crude, and those within an ion's own shell, which colour many such crystals, are missing. With uranium, spin–orbit coupling could lower the edge by anything from almost nothing to about 1.2 eV, and no value from this spectrum is corrected for that. If p, d or f levels of uranium form a band edge, spin–orbit coupling mixes them, which can brighten a weak or forbidden transition, though not one that parity forbids, and can shrink the spread between polarisations. r²SCAN+rVV10 misplaces the f levels of uranium, so the transitions from or to them are unreliable."]}, "run_times": {"this_property": ["HSE06 single point with band energies, 2 runs (10 atoms, 30 k-points, bands at 9 k-points, spin-polarised): 5.3 to 22 min each on 16 vCPUs (Intel Xeon).", "PBEsol+U single point, 2 runs (10 atoms, 12 k-points, spin-polarised): 25 s to 2.3 min each on 4 vCPUs (Intel Xeon).", "PBEsol+U search for the lowest filling of the orbitals (10 atoms, 12 k-points, spin-polarised, light settings): 2.8 min on 4 vCPUs (Intel Xeon).", "r²SCAN+rVV10 single point with independent-particle optics (10 atoms, 288 k-points, 76 empty bands, k·p interpolation between the k-points, spin-polarised): 18 min on 32 vCPUs (Intel Xeon).", "r²SCAN+rVV10 single point with independent-particle optics (10 atoms, 288 k-points, 1 k-point for the optics, 41 empty bands, spin-polarised): 10 min on 16 vCPUs (Intel Xeon).", "Together these used 20 vCPU-hours."]}}